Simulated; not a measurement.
{"formula": "YVO3", "space_group": "Pnma", "property": "lattice thermal conductivity", "of": {"temperature_K": 300}, "method": {"name": "the phonons' Boltzmann equation with three-phonon, four-phonon and isotope scattering but none by spins, and wave-like tunnelling between branches, on forces from r²SCAN+U", "program": "The DFT code, phono3py 4.13 and FourPhonon 1.3, with our own scripts for the force constants", "known_error": "Our test against measurement left out runs that failed such a check."}, "notes": ["Those differ slightly, which adds to the error of any difference between the runs, and can by itself fail a check.", "The forces are those of the ferromagnetic state that was calculated, at 0 K. Heat that the spins carry is left out, and so is their scattering of phonons. That scattering would lower the lattice's part, above all where the spins are disordered. In our test at 300 K, MnF₂, MnO and MnTe, and NiO and Fe₂O₃ with a U, came out at 0.7 to 1.4 times their measured conductivities, but Cr₂O₃ at 3.4 times.", "Wavevectors q are in the reciprocal axes of the conventional cell.", "The remaining notes are on the crystal's structure and ground state.", "In our tests on oxides, the gap in r²SCAN with a U missed measured ones by 0.5 eV on average, and was about as often too wide as too narrow.", "r²SCAN+U can choose the wrong magnetic order, or give one to a crystal that really has none."], "caution": "Some of these results are doubtful; see the notes after them.", "values": {"conductivity_W_per_m_K": null}, "structure": {"cell": {"a": 5.683, "b": 7.534, "c": 5.273}, "sites": [["Y", "4c", 0.0711, 0.25, 0.4808], ["V", "4a", 0, 0, 0], ["O", "4c", 0.4559, 0.25, 0.6141], ["O", "8d", 0.189, 0.5567, 0.695]], "relaxed_in": "r²SCAN+U (U = 1 eV on V)", "starting_structure": "a measured one from the Crystallography Open Database"}, "ground_state": {"method": "r²SCAN+U", "program": "dft", "energy_above_hull_meV_per_atom": 0, "magnetic_order": "ferromagnetic"}, "notes_on_the_results": {"notes": ["The conductivity isn't settled, since the fitted force constants miss the cubic forces by 35.7%, where the limit is 25%. That is a failure of the fit, which in a magnet or a metal can come of the electrons changing their state as the atoms move.", "The solution itself came to 7.99 W/(m K), as a mean over directions. That and the figures below may be far off, and count as no values. The force constants were fitted to the forces in 70 randomly displaced supercells, with Born charges found by perturbation theory with PBEsol+U, on the crystal as relaxed in that.", "By direction, the solution came to 7.50 W/(m K) along a, 8.74 along b and 7.72 along c.", "The heat capacity is 2.85 MJ/(m³ K). In displacements as large as classical thermal motion's, the cubic forces are 15% of the harmonic ones. The strongest bonds set that figure, which says little of a loosely held atom. Over all the modes, most of which carry little heat, the phonons' widths are on average 1.5% of their frequencies. Four-phonon collisions make 3% of the scattering of those that carry the heat.", "Half of the heat is carried by phonons below 80 cm⁻¹, and nine tenths below 267, in a spectrum that reaches 666. Half is carried by free paths of over 44 nm, in modes that hold 0.65% of the heat capacity. Half is carried by phonons that are faster than 3.5 km/s, and half by those that live longer than 11 ps. These medians follow whichever modes still carry the heat, so more scattering can raise them.", "By frequency, in steps of 50 cm⁻¹ from zero, the shares of the heat are 17, 49, 13, 6, 5, 4 and 3%, with 4% above 350. By branch, counted from the lowest at each wavevector, the first 6 carry 19, 24, 30, 2, 1 and 1%, and the other 54 together 23%.", "These are the 8 modes with the largest shares of the heat on this mesh of 315 wavevectors, each with its number of equivalent wavevectors, its frequency, speed and lifetime, and their joint share: branch 3 at q = (1/7, 0, 0), ×2, 63 cm⁻¹, 7.1 km/s, 37 ps, 5.6%; branch 3 at q = (0, 0, 1/9), ×2, 50 cm⁻¹, 7.0 km/s, 43 ps, 4.8%; branch 3 at q = (0, 1/5, 0), ×2, 66 cm⁻¹, 7.0 km/s, 26 ps, 4.0%; branch 3 at q = (0, 1/5, 1/9), ×4, 82 cm⁻¹, 6.7 km/s, 15 ps, 3.2%; branch 3 at q = (1/7, 1/5, 0), ×4, 94 cm⁻¹, 7.0 km/s, 13 ps, 3.2%; branch 3 at q = (1/7, 0, 1/9), ×4, 78 cm⁻¹, 6.8 km/s, 13 ps, 2.8%; branch 3 at q = (1/7, 1/5, 1/9), ×8, 103 cm⁻¹, 6.3 km/s, 7.4 ps, 2.6%; branch 1 at q = (1/7, 0, 1/9), ×4, 40 cm⁻¹, 3.5 km/s, 38 ps, 2.3%. The modes nearest Γ also stand for the longer waves that the mesh misses, so their shares, and those of the lowest frequencies, depend on the mesh.", "It would be 3% higher without four-phonon scattering, the same with one isotope of each element, and the same by relaxation times. Tunnelling between modes gives 5% of it, or 0.44 W/(m K), which is left out of the shares of the heat above. Tunnelling isn't calculated again for any figure in grains, with one isotope or without four-phonon scattering. Our own correction for the longest sound waves, which phono3py's mesh samples poorly, gives 16% of the conductivity. In grains of 100 nm, whose walls scatter every phonon, it is 5.29 W/(m K), or 66% as much.", "A separate calculation of its harmonic spectrum, by frozen waves, found no imaginary mode at its own wavevectors."]}, "run_times": {"this_property": ["Drawing of randomly displaced supercells: 2 s on 4 vCPUs (AMD EPYC).", "r²SCAN+U single point, 73 runs (spin-polarised): from 62 s (60 atoms, 12 k-points) to 12 min (100 atoms, 18 k-points) on 16 vCPUs (AMD EPYC), summing to 4.7 h.", "r²SCAN+U single point, with its SCF unconverged (100 atoms, 2×2×2 k-mesh, spin-polarised): 12 min on 16 vCPUs (AMD EPYC).", "r²SCAN+U single point (100 atoms, 2×2×2 k-mesh, spin-polarised): 75 min on 32 vCPUs (Intel Xeon).", "PBEsol+U single point, 5 runs (20 atoms, spin-polarised): from 8 s (24 k-points, light settings) to 29 s (180 k-points) on 4 vCPUs (AMD EPYC), summing to 73 s.", "PBEsol+U single point (20 atoms, 192 k-points, spin-polarised): 18 s on 16 vCPUs (AMD EPYC).", "PBEsol+U search for the lowest filling of the orbitals, 2 runs (20 atoms, 18 k-points, spin-polarised, light settings): 9 to 86 s each on 4 vCPUs (AMD EPYC).", "PBEsol+U relaxation (20 atoms, 90 k-points, spin-polarised, 6 steps): 17 s on 16 vCPUs (AMD EPYC).", "PBEsol+U single point with band energies, 2 runs (20 atoms, 180 k-points, spin-polarised): 9 s (bands at 23 k-points) and 17 s (bands at 118 k-points) on 16 vCPUs (AMD EPYC).", "PBEsol+U DFPT permittivity and Born charges with their ground state (20 atoms, 96 k-points, 384-point k-mesh for the field's response in a reduced basis, spin-polarised): 4.0 min on 16 vCPUs (AMD EPYC).", "phono3py and FourPhonon, phonon Boltzmann transport with three-phonon scattering and randomly sampled four-phonon processes, after a fit of force constants to given forces (20 atoms, 315 three-phonon q-points): 5.1 min on 16 vCPUs (Intel Xeon).", "Together these used 121 vCPU-hours."]}}